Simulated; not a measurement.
{"formula": "Pd3Te2Se2", "space_group": "C2/m", "property": "relaxed structure and formation energy", "method": {"name": "r²SCAN", "program": "dft", "known_error": "On compounds other than oxides and halides in our tests, it missed measured formation enthalpies by 0.06 eV per atom and volumes by 1.6% on average. Its competing phases and elements may have used any of our builds. Put on one zero, their energies agreed within 0.13 meV per atom in nine of ten, but about one magnetic run in fifty ended in another state."}, "notes": ["A learned potential took the relaxation's first steps, and DFT finished it. No distortion of lower symmetry was looked for, except any that an order of spins or orbitals brings, so the crystal may be unstable against one.", "The values with spin–orbit coupling rest on a further run, with no atom moved. All the others leave it out.", "The hull is built from a list of measured and predicted phases of these elements, in the same method. Most of those were relaxed by a learned potential and then loosely by DFT, which in a few left the potential's cell as it was.", "In our tests the cohesive energies of 22 transition metals missed by 0.4 eV per atom on average, and a compound carries its elements' errors in proportion.", "The states at the Fermi level are averaged over about 0.1 eV.", "A label such as Pd1 counts that element's sites, in the structure's order.", "Our list of phases has no other structure of this formula, so none was compared."], "structure": {"cell": {"a": 12.997, "b": 3.9, "c": 6.743, "beta": 108.17}, "sites": [["Pd", "2a", 0, 0, 0], ["Pd", "4i", 0.2381, 0, 0.7427], ["Te", "4i", 0.3723, 0, 0.1331], ["Se", "4i", 0.1514, 0, 0.3361]], "relaxed_in": "r²SCAN", "before_relaxation": {"source": "a calculated one from the Alexandria database", "space_group": "C2/m", "cell": {"a": 13.039, "b": 3.94, "c": 6.818, "beta": 108.07}, "sites": [["Pd", "2a", 0, 0, 0], ["Pd", "4i", 0.2358, 0, 0.7389], ["Te", "4i", 0.3708, 0, 0.126], ["Se", "4i", 0.1528, 0, 0.3352]]}}, "values": {"formation_energy_eV_per_atom": -0.281, "energy_above_hull_meV_per_atom": 84, "cohesive_energy_eV_per_atom": 3.41, "band_gap_eV": 0.0, "states_at_fermi_level_per_eV_per_atom": 0.46, "unenhanced_sommerfeld_coefficient_mJ_per_K2_per_mol_of_atoms": 1.08, "density_g_per_cm3": 7.49, "volume_Å3_per_atom": 23.2, "magnetic_order": "none", "formation_energy_with_spin_orbit_eV_per_atom": -0.276, "band_gap_with_spin_orbit_eV": 0.0, "states_at_fermi_level_with_spin_orbit_per_eV_per_atom": 0.46, "dimensions_of_bonding": 3, "is_polar": false, "nearest_neighbours_Å": {"Pd–Se": 2.5, "Pd–Te": 2.67}, "neighbours": {"Pd1": "2 Se at 2.50 Å (180° apart) and 4 Te at 2.88 Å [PdSe₂Te₄ octahedron, angles 85 to 95°]", "Pd2": "3 Se (2 at 2.57 and 1 at 2.62 Å) and 3 Te (1 at 2.67 and 2 at 2.70 Å) [PdSe₃Te₃ octahedron, angles 83 to 103°]", "Te": "5 Pd (1 at 2.67, 2 at 2.70 and 2 at 2.88 Å)", "Se": "4 Pd (1 at 2.50, 2 at 2.57 and 1 at 2.62 Å)"}, "shortest_distances_of_other_pairs_Å": {"Pd–Pd": 3.84}, "lowest_mixture_of_other_formulas": [{"formula": "PdSe", "space_group": "P4_2/m", "share_of_atoms": 0.571, "formation_energy_eV_per_atom": -0.389, "structure_is_from": "the Materials Project"}, {"formula": "PdTe2", "space_group": "P-3m1", "share_of_atoms": 0.429, "formation_energy_eV_per_atom": -0.334, "structure_is_from": "the Materials Project"}], "energy_above_that_mixture_meV_per_atom": 84}, "notes_on_the_results": {"notes": ["Through its 4 Te and 2 Se, Pd1 shares edges with 8 Pd, and corners with 6 Pd (Pd–Se/Te–Pd 156 to 176°). Through its 3 Te and 3 Se, Pd2 shares edges with 9 Pd, and corners with 3 Pd (Pd–Se/Te–Pd 156 to 176°).", "The formation energy is relative to fcc Pd (ferromagnetic in r²SCAN, unlike the real metal; the moments lower that metal by about 10 meV per Pd atom), trigonal Te and trigonal Se.", "No lower state came from starting with parallel spins."]}, "run_times": {"relaxation_and_ground_state": ["The learned potential PET-MAD, first guess at the structure, which DFT may not use (7 atoms): 17 s on 4 vCPUs (AMD EPYC).", "r²SCAN single point, 4 runs (7 atoms): from 19 s (225 k-points, light settings) to 31 s (225 k-points, spin-polarised, light settings) on 4 vCPUs (Intel Xeon), summing to 1.7 min.", "r²SCAN single point (7 atoms, 600 k-points): 16 s on 16 vCPUs (Intel Xeon).", "r²SCAN relaxation (7 atoms, 240 k-points, 6 steps): 11 s on 16 vCPUs (AMD EPYC).", "r²SCAN single point with band energies (7 atoms, 288 k-points, bands at 404 k-points): 21 s on 16 vCPUs (Intel Xeon).", "r²SCAN single point with density of states (7 atoms, 135 k-points, 1,080-point k-mesh for the density of states): 18 s on 16 vCPUs (Intel Xeon).", "r²SCAN+SOC single point with density of states (7 atoms, 135 k-points, 1,080-point k-mesh for the density of states): 85 s on 16 vCPUs (Intel Xeon).", "Together these used 48 vCPU-minutes."]}}